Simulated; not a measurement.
{"formula": "CeCmCl5", "space_group": "P2_1/m", "property": "electric field gradients and quadrupole couplings", "method": {"name": "r²SCAN+U (U = 1 eV on Ce)", "program": "dft", "known_error": "In our tests on 74 crystals, none a known magnet or with a U, 83 quadrupole couplings lay typically 10% from the measured ones, but small ones can be far off, and in four salts with nearly degenerate d orbitals Fe's Mössbauer splittings were mostly 1.6 to 3 times too large."}, "notes": ["The gradients are for atoms at rest. Vzz is the tensor's principal value of largest size. A coupling is the size of eQVzz/h, for the isotope's tabulated quadrupole moment Q (Stone, IAEA, INDC(NDS)-0833, 2021). A site's number counts its element's sites in the structure's order.", "Spin–orbit coupling is left out, which can move the gradients at and beside Ce and Cm. In our tests it moved some heavy elements' by next to nothing, and Bi's in Bi₂Se₃ by over half.", "The gradients are those of the magnetic state, whose order, uneven filling of the orbitals or slight distortion can give a site a gradient or an asymmetry that the structure's symmetry forbids. Where it makes a site's atoms differ, the largest is given. An NQR line leaves out the hyperfine field of that order, which would split it.", "The remaining notes are on the crystal's structure and ground state.", "Nearly all the compounds of Cm from which the hull is built are copies of like elements' compounds, so a missing competing phase is likelier than usual.", "In our tests on UO₂, CeO₂ and CeF₃, the gap in r²SCAN+U was about 1 to 3 eV too narrow (against the measured gaps in Chen and Kaltsoyannis, J. Phys. Chem. C 126, 11426, 2022; Lukens et al., Chemical Science, 2023; and Itoh et al., Journal of Luminescence, 2009).", "r²SCAN+U can choose the wrong magnetic order, or give one to a crystal that really has none."], "caution": "Some of these results are doubtful; see the notes after them.", "values": {"sites": {"Ce": {"Vzz_1e21_V_per_m2": null}, "Cm": {"Vzz_1e21_V_per_m2": null}, "Cl1": {"Vzz_1e21_V_per_m2": -3.33, "asymmetry": 0.87, "Vzz_axis": "at 72° to its shortest bond (to Ce)", "isotope": "35Cl", "quadrupole_coupling_size_MHz": 6.57, "highest_NQR_line_MHz": 3.68}, "Cl2": {"Vzz_1e21_V_per_m2": -4.6, "asymmetry": 0.52, "Vzz_axis": "at 71° to its shortest bond (to Cm)", "isotope": "35Cl", "quadrupole_coupling_size_MHz": 9.08, "highest_NQR_line_MHz": 4.75}, "Cl3": {"Vzz_1e21_V_per_m2": -1.64, "asymmetry": 0.4, "Vzz_axis": "at 56° to its shortest bond (to Cm)", "isotope": "35Cl", "quadrupole_coupling_size_MHz": 3.24, "highest_NQR_line_MHz": 1.66}, "Cl4": {"Vzz_1e21_V_per_m2": -7.53, "asymmetry": 0.44, "Vzz_axis": "at 89° to its shortest bond (to Cm)", "isotope": "35Cl", "quadrupole_coupling_size_MHz": 14.9, "highest_NQR_line_MHz": 7.67}, "Cl5": {"Vzz_1e21_V_per_m2": -1.87, "asymmetry": 0.48, "Vzz_axis": "at 60° to its shortest bond (to Cm)", "isotope": "35Cl", "quadrupole_coupling_size_MHz": 3.68, "highest_NQR_line_MHz": 1.91}}}, "structure": {"cell": {"a": 7.335, "b": 4.085, "c": 12.664, "beta": 91.47}, "sites": [["Ce", "2e", 0.0623, 0.25, 0.3349], ["Cm", "2e", 0.5741, 0.25, 0.8423], ["Cl", "2e", 0.1525, 0.25, 0.5675], ["Cl", "2e", 0.3182, 0.25, 0.0134], ["Cl", "2e", 0.6554, 0.25, 0.6281], ["Cl", "2e", 0.6668, 0.25, 0.2242], ["Cl", "2e", 0.9526, 0.25, 0.829]], "relaxed_in": "r²SCAN+U (U = 1 eV on Ce)", "starting_structure": "a guess, made by putting other elements into another crystal's structure, with its cell estimated from like compounds, by learned potentials and a fit to DFT's volumes"}, "ground_state": {"method": "r²SCAN+U", "program": "dft", "energy_above_hull_meV_per_atom": 10, "magnetic_order": "antiferromagnetic"}, "notes_on_the_results": {"notes": ["In 10²¹ V/m², Vzz comes out as +6.44 (asymmetry 0.13) at Ce and +4.41 (asymmetry 0.39) at Cm. That isn't given as a value, since the f shell may be partly filled, and this calculation can't be relied on for which of its orbitals are filled.", "By Löwdin's projections, Cl1's p orbital along the axis of Vzz holds 1.86 electrons, and the two across it 1.79 each on average; Cl2's p orbital along the axis of Vzz holds 1.85 electrons, and the two across it 1.77 each on average; Cl4's p orbital along the axis of Vzz holds 1.89 electrons, and the two across it 1.77 each on average. These counts move charge from anions to cations, so they compare only between sites with like neighbours, and to about 0.03 electron. In our tests an imbalance of under 0.2 electron followed the gradient poorly.", "Where the asymmetry is near 1, Vzz's sign and axis say little.", "The remaining notes are on the crystal's structure and ground state.", "The electrons with a U may settle in several states, and this is the lowest that a search found in this cell."]}, "run_times": {"this_property": ["r²SCAN+U single point with electric field gradients (14 atoms, 120 k-points, spin-polarised): 3.9 min on 16 vCPUs (Intel Xeon).", "r²SCAN+U single point (14 atoms, 120 k-points, spin-polarised): 2.3 min on 16 vCPUs (Intel Xeon).", "Together these used 1.7 vCPU-hours."]}}